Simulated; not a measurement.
{"formula": "NaPaSe2S", "space_group": "Cmcm", "property": "Bader charges", "method": {"name": "r²SCAN+rVV10, with Bader's analysis of the density", "program": "our DFT code", "known_error": "In our tests on over 100 crystals, our DFT code's and VASP's mean charges of an element differed by 0.01 e in the median, and by about 0.3 e at most, in perchlorates, where our DFT code's match a calculation with all the electrons."}, "notes": ["A Bader charge is not an oxidation state: in a salt it's usually smaller, and in an alloy it also counts how the atoms share the space.", "Our own script averages the atoms' charges, and gives any maximum of the density on a bond between two like atoms of a non-metal or metalloid to those atoms.", "The values leave out spin–orbit coupling.", "The remaining notes are on the crystal's structure and ground state.", "Few compounds of Pa have been made, so a missing competing phase is likelier than usual.", "The gap in r²SCAN+rVV10 is typically 20 to 30% too narrow, by our tests.", "With spin–orbit coupling a gap in r²SCAN+rVV10 is usually too narrow, so it needn't be nearer the real one than the gap without."], "values": {"mean_charges_e": {"Na": 0.88, "Pa": 2.23, "Se": -1.0, "S": -1.11}, "mean_basin_volumes_Å3": {"Na": 10.0, "Pa": 19.6, "Se": 35.1, "S": 30.8}}, "structure": {"cell": {"a": 4.116, "b": 12.797, "c": 9.913}, "sites": [["Na", "4c", 0, 0.2734, 0.25], ["Pa", "4a", 0, 0, 0], ["Se", "8f", 0, 0.3647, 0.5652], ["S", "4c", 0, 0.9291, 0.25]], "relaxed_in": "r²SCAN+rVV10", "starting_structure": "a calculated one from the Alexandria database"}, "ground_state": {"method": "r²SCAN+rVV10", "program": "our DFT code", "energy_above_hull_meV_per_atom": 42, "magnetic_order": "none"}, "run_times": {"this_property": ["Our DFT code, r²SCAN+rVV10 single point with Bader charges (10 atoms, 162 k-points): 46 s on 4 vCPUs (AMD EPYC)."]}}